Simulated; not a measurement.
{"formula": "K(H3PO4)(H2PO4)", "space_group": "P2_1/c", "property": "point defect", "of": {"defect": "O vacancy", "site_is_one_of": [["O", "4e", 0.0727, 0.4953, 0.8386], ["O", "4e", 0.0842, 0.1999, 0.7788], ["O", "4e", 0.1408, 0.7113, 0.6093], ["O", "4e", 0.2079, 0.0764, 0.6184], ["O", "4e", 0.243, 0.4996, 0.3816], ["O", "4e", 0.4008, 0.7023, 0.3575], ["O", "4e", 0.4233, 0.5835, 0.7513], ["O", "4e", 0.4571, 0.7137, 0.1257]]}, "method": {"name": "r²SCAN supercell at one k-point, searched from several starting structures in PBEsol, corrected for its size, and set against HSE06's band edges", "program": "VASP 6.6.1, with our DFT code for the band edges and the permittivity, and pydefect 0.10.1 for the correction", "known_error": "Seven anion vacancies' levels were 0.6 eV from measured ones on average; formation energies were 0.5 eV off for Schottky and Frenkel pairs, nearly all in halides, and a like calculation of neutral oxygen vacancies was 0.8 eV off."}, "notes": ["Only the nearest neighbours are listed, so longer bonds may be left out.", "The remaining notes are on the crystal's structure and ground state.", "The gap in r²SCAN is typically 20 to 30% too narrow, by our tests."], "caution": "Some of these results are doubtful; see the notes after them.", "structure": {"cell": {"a": 7.86, "b": 10.654, "c": 9.596, "beta": 114.74}, "sites": [["K", "4e", 0.2141, 0.1262, 0.1349], ["H", "4e", 0.0215, 0.708, 0.6773], ["H", "4e", 0.1247, 0.0301, 0.4504], ["H", "4e", 0.3036, 0.581, 0.3688], ["H", "4e", 0.4379, 0.077, 0.694], ["H", "4e", 0.4307, 0.7444, 0.0194], ["P", "4e", 0.1171, 0.068, 0.7285], ["P", "4e", 0.3475, 0.7221, 0.711], ["O", "4e", 0.0727, 0.4953, 0.8386], ["O", "4e", 0.0842, 0.1999, 0.7788], ["O", "4e", 0.1408, 0.7113, 0.6093], ["O", "4e", 0.2079, 0.0764, 0.6184], ["O", "4e", 0.243, 0.4996, 0.3816], ["O", "4e", 0.4008, 0.7023, 0.3575], ["O", "4e", 0.4233, 0.5835, 0.7513], ["O", "4e", 0.4571, 0.7137, 0.1257]], "relaxed_in": "r²SCAN", "starting_structure": "a calculated one from the Materials Project"}, "values": {"stable_charges": null, "transition_levels": null, "formation_energy_with_fermi_level_at_valence_band_top_eV": null, "formation_energy_with_fermi_level_in_mid_gap_eV": null}, "ground_state": {"method": "r²SCAN", "program": "our DFT code", "energy_above_hull_meV_per_atom": 0, "magnetic_order": "none"}, "notes_on_the_results": {"notes": ["Charges from +2 to 0 were calculated, in a supercell of 128 atoms whose images lie 9.6 Å apart. There, at one mean-value k-point, away from Γ, VASP relaxed nine defect structures with PBEsol, and then, with r²SCAN, the best at each charge that the defect held. A relaxation stops, often at its first step in the second functional, once it is predicted to gain under 4 meV more in the first or 8 meV in the second, and that gain is counted. One that runs out of steps may have up to 50 meV left. The size correction (after Kumagai and Oba) uses a static permittivity of 5.2 to 9.1 by axis. Of the eight sites that O has, only three were calculated.", "The band edges are HSE06's, by our DFT code, 7.5 eV apart. Aligned by the mean electrostatic potential, HSE06's valence-band top lies 0.84 eV below r²SCAN's, and its conduction-band bottom 0.30 eV above r²SCAN's, whose gap is 6.39 eV with the supercell's settings. Unless it is said below, a deep level stays put while those edges move, so its depth changes by that edge's shift.", "The defect's levels aren't settled, since at a charge of +1 a run didn't finish or didn't settle.", "The study goes on without counting those runs of the defect, so none of the numbers below is settled. As the Fermi level rises through the gap, the defect's charge goes from +2 to +1, then 0. (+2/+1) lies 1.85 eV above the valence-band top and 5.67 eV below the conduction-band bottom: its electron traps itself on and around one P (one with 3 O neighbours). That comes from the closed shell's own orbital, counted from the band edge, which avoids the self-interaction that spreads such a carrier. This level moves with that edge, so HSE06's shift is no part of its depth. In our tests an electron that spreads this far over its neighbours came out up to 1 eV deeper than in HSE06, where that charge often wasn't stable. (+1/0) isn't settled: it comes out 3.23 eV above the valence-band top and 4.30 eV below the conduction-band bottom, but would move towards the trapped electron's level by as much as that one is too deep. The crossing (+2/0) doesn't depend on that, and lies 2.54 eV above the valence-band top.", "At a charge of +2, its nearest H (at first 1.35 Å away) moves about 0.6 Å outwards, and its nearest P (at first 1.51 Å away) moves about 0.2 Å outwards. At a charge of 0, one H atom nearby moves 1.3 Å, into the empty site, and then has 1 P at 1.40 Å. At a charge of +1 the defect has the trapped electron. 30% of its orbital is on one P, with 62% in all on three O nearby. The P's 3 bonds to O, of 1.48 Å, lengthen by 0.05 Å. At one O, the angle between its two bonds closes from 96° to 60°.", "Formation energy, not settled: 1.70 eV with the Fermi level in mid-gap (−3.38 eV at the valence-band top and 1.70 eV at the conduction-band bottom), under the conditions of growth that favour the defect most, with a chemical potential, counted from the element at 0 K, of −2.05 eV for O, in equilibrium with H₂ gas at 1000 K and 1 bar and solid KHP₂O₆ from our own calculations. Under the conditions that favour it least, it costs 0.95 eV more. Where the energy is below zero, the defect would form until it had moved the Fermi level.", "At a charge of +1 the defect can capture a hole from the valence-band top, which frees 1.85 eV. Its luminescence isn't settled, since its levels aren't, so these numbers are only for information. The atoms then move, by 4.5 amu^½ Å in mass-weighted distance, and give 2.12 eV to phonons, which is more than that, so it gives off no light. Of that relaxation, 0.42 eV is the correction for the cell's size, mostly for the ions' polarisation beyond it. The motion and its forces are only those within the cell. By the forces that set off that motion, the phonons' mean energy is 111 meV, and so the Huang–Rhys factor is 19. The two states' parabolas cross 0.01 eV up, which is the classical barrier to capture without light. Any error in HSE06's gap passes into these energies.", "At a charge of +1 at least one starting structure didn't settle, or rearranged the whole cell, and is left out. It didn't settle on every site, so a lower one may have been missed. No run was made at a negative charge, since the search stops where PBEsol shows no level of the defect's own for more electrons, so such a state isn't ruled out."]}, "run_times": {"this_property": ["Our DFT code, r²SCAN single point (64 atoms, 20 k-points): 11 s on 16 vCPUs (AMD EPYC).", "Our DFT code, HSE06 single point with band energies (64 atoms, 8 k-points, bands at 1 k-point): 3.5 min on 32 vCPUs (AMD EPYC).", "Our DFT code, r²SCAN single point with band energies (64 atoms, 24 k-points, bands at 4 k-points): 15 s on 16 vCPUs (AMD EPYC).", "Our DFT code, r²SCAN DFPT Γ-point phonons, permittivity and Born charges with their ground state (64 atoms, 20 k-points, further k-points of its own for the field's response): 5.2 min on 16 vCPUs (AMD EPYC).", "pydefect, finite-size charge corrections, 10 runs: 2 to 8 s each on 4 vCPUs (AMD EPYC), summing to 39 s.", "Its runs, timed or not, include those on the perfect crystal, and any on an element, but not those behind its hull of competing phases."]}}